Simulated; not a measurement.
{"formula": "Ca2CoWO6", "space_group": "R3", "property": "magnetic ground state among collinear orders", "method": {"name": "r²SCAN+U (U = 2.3 eV on Co and 3 eV on W)", "program": "dft", "known_error": "On oxides and halides with a U in our tests, it told rightly whether a magnet has a net moment or is an antiferromagnet in 158 of 184, missed measured ordered moments by 0.3 μB on average, and gave an order to 10 of 11 that really have none. Its competing phases and elements may have used one too. Put on one zero, their energies agreed within 0.13 meV per atom in nine of ten, but about one magnetic run in fifty ended in another state."}, "notes": ["The moments are spins alone, and a site's is that within a sphere whose radius is about 0.4 of its atom's shortest bond.", "A label such as O2 counts that element's sites, in the structure's order.", "The values with spin–orbit coupling rest on a further run, with no atom moved and the spins started along c. All the others leave it out.", "In our tests on oxides, the gap in r²SCAN with a U missed measured ones by 0.5 eV on average, and was about as often too wide as too narrow."], "caution": "Some of these results are doubtful; see the notes after them.", "structure": {"cell": {"a": 5.512, "c": 13.493}, "sites": [["Ca", "3a", 0, 0, 0], ["Ca", "3a", 0, 0, 0.5027], ["Co", "3a", 0, 0, 0.2388], ["W", "3a", 0, 0, 0.7358], ["O", "9b", 0.0114, 0.4241, 0.4776], ["O", "9b", 0.0937, 0.7354, 0.3152]], "relaxed_in": "r²SCAN+U (U = 2.3 eV on Co and 3 eV on W)", "starting_structure": "a calculated one from the Materials Project"}, "values": {"magnetic_order": "antiferromagnetic", "kind_of_order_is_decided_in_this_method": true, "net_moment_μB_per_formula_unit": 0.0, "site_moments_μB": {"Co": [2.6, -2.6], "O2": [0.03, -0.03]}, "with_spin_orbit": {"sizes_of_spin_moments_μB": {"Co": 2.59}}, "without_it_on_the_same_k_points": {"sizes_of_spin_moments_μB": {"Co": 2.6}}, "list_of_orders": [{"order": "the ground state's order (spins opposed in half of the Co–Co pairs at 5.51 Å)", "energy_meV_per_magnetic_atom": -7.0}, {"order": "spins opposed in 2/3 of the Co–Co pairs at 5.51 Å", "energy_meV_per_magnetic_atom": -1.0}, {"order": "parallel spins", "energy_meV_per_magnetic_atom": 0}, {"order": "no moments", "energy_meV_per_magnetic_atom": 2208}]}, "ground_state": {"method": "r²SCAN+U", "program": "dft", "energy_above_hull_meV_per_atom": 27}, "notes_on_the_results": {"notes": ["By their coarse meshes of k-points, the list's energies can be several meV off.", "The crystal lies 27 meV per atom above another structure of this formula, a measured one (COD 7222332) in space group P2_1/c.", "Spins are opposed in half of the Co–Co pairs at 5.51 Å and in all at 7.79 Å. The spins form alternating (001) layers, 4.5 Å apart.", "This is the lowest state found from five collinear starts. The list's distances and energies, per Co, are from rougher runs with fewer k-points, on the structure relaxed from parallel spins. With the full k-points, and relaxed only where that promised a gain, this state lies 7.0 meV per Co below parallel spins. Relaxing this order promised next to no gain, so its structure is the one to which the parallel start relaxed. In the list, the state at +2208 is a metal.", "The electrons with a U may settle in several states, and this is the lowest that a search found in this cell."]}}